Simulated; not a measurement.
{"formula": "PtSe2", "space_group": "P-3m1", "property": "the electronic and static permittivities, Born charges and optical vibrations at Γ", "method": {"name": "the dielectric response, starting from the crystal as relaxed in HSEsol", "program": "our DFT code", "run_in": "HSEsol", "as_run": ["Our DFT code calculated the response to a field and the vibrations at Γ by perturbation theory in HSEsol, for the relaxed crystal."], "by_quantity": ["birefringence: HSEsol, of the electrons alone, at long wavelengths; in size", "refractive index: HSEsol, of the electrons alone, at long wavelengths"], "in_general": "Perturbation theory gives the electronic permittivity and, except in most magnets, the Born charges. Where it can't take the ground state's functional, another stands in. Harmonic vibrations give the ions' part. Against measurements, r²SCAN's electronic permittivity was typically 5% off (HSE06's 2%), at worst 31% high or 66% low, and the top frequency 3%. Across 120 crystals, r²SCAN's static permittivity was typically 4% off below 20, and 21% above. Our DFT code gives the electrons' response and force constants. A repeat uses VASP. Our own scripts take slopes where runs give only forces or Berry phases, impose symmetry and sum rules, find the modes, and apply Gonze and Lee's formulas."}, "notes": ["Our DFT code calculated the response to a field and the vibrations at Γ by perturbation theory in HSEsol, for the relaxed crystal."], "values": {"electronic_permittivity": 17.43, "static_permittivity": 18.5, "refractive_index": 4.175, "birefringence": 1.104, "lowest_optical_vibration_at_Γ_in_cm⁻¹": 192, "highest_vibration_at_Γ_without_the_longitudinal_shift_in_cm⁻¹": 245, "highest_vibration_at_Γ_with_the_longitudinal_shift_in_cm⁻¹": 245}, "structure": {"cell": {"a": 3.694, "c": 5.378}, "sites": [["Pt", "1a", 0, 0, 0], ["Se", "2d", "1/3", "2/3", 0.238]], "relaxed_in": "HSEsol", "starting_structure": "a measured one from the Crystallography Open Database"}, "notes_on_the_results": {"notes": ["Electronic permittivity ε∞, with the ions held: 20.35 in the plane of a and b and 11.60 along c, with a mean of 17.43. Well below the gap and above the vibrations, the mean gives a refractive index of 4.175, and the birefringence is 1.104, with the lower index for a field along c.", "Born charges in e, as means over directions: Pt +1.93 (principal values −0.38, +3.09 and +3.09), Se −0.97 (principal values −1.54, −1.54 and +0.19).", "Static permittivity, with the ions free and the cell held: 21.9 in the plane of a and b and 11.6 along c, with a mean of 18.5. Of the 1.07 that the ions add to the mean, 1.06 comes from the vibration at 230 cm⁻¹ (kinetic energy 55% Se and 45% Pt). The polar vibrations' mean frequency, weighted by what each adds and taken over inverse squares, is 230 cm⁻¹.", "Optical vibrations at Γ, without the longitudinal shift, in cm⁻¹: 192 (×2), 213, 230* (×2), 245*. Those marked * are infrared-active. The lowest one's kinetic energy is 100% Se, and the highest one's 55% Se and 45% Pt. With the field that a long polar wave brings, the highest frequency in any direction is 245 cm⁻¹."]}, "run_times": {"this_calculation": ["Our DFT code, HSEsol DFPT Γ-point phonons with their ground state (3 atoms, 700 k-points): 2.6 min on 32 vCPUs (Intel Xeon).", "Our DFT code, HSEsol single point (3 atoms, 144 k-points): 12 s on 16 vCPUs (AMD EPYC).", "Our DFT code, HSEsol DFPT permittivity and Born charges with their ground state (3 atoms, 144 k-points, 1,152-point k-mesh for the field's response in a reduced basis, 48-point k-mesh for the exact exchange in that response): 12 min on 16 vCPUs (AMD EPYC).", "Together these used 4.8 vCPU-hours."]}}